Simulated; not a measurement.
{"formula": "SrCaO2", "space_group": "P4/mmm", "property": "lattice thermal conductivity", "of": {"temperature_K": 600}, "method": {"name": "the phonons' Boltzmann equation with three-phonon, four-phonon and isotope scattering, and wave-like tunnelling between branches, on forces from r²SCAN", "program": "The DFT code, phono3py 4.13 and FourPhonon 1.3, with our own scripts for the force constants", "known_error": "In our tests near 300 K, some in PBEsol, crystals that were too anharmonic for this method or had imaginary modes came out at 0.3 to 4 times the measured value."}, "notes": ["Sr and Ca are ordered here on sites with like surroundings, over which a real sample may mix them at random. The conductivity is the ordered model's. Scattering by disorder is left out, so the disordered alloy's may be several times lower, above all where it mixes unlike masses.", "An element's sites are numbered in the order in which the structure lists them.", "Wavevectors q are in the reciprocal axes of the conventional cell.", "The remaining notes are on the crystal's structure and ground state.", "The gap in r²SCAN is typically 20 to 30% too narrow, by our tests."], "caution": "Some of these results are doubtful; see the notes after them.", "values": {"conductivity_W_per_m_K": null}, "structure": {"cell": {"a": 3.534, "c": 4.993}, "sites": [["Sr", "1a", 0, 0, 0], ["Ca", "1d", 0.5, 0.5, 0.5], ["O", "1b", 0, 0, 0.5], ["O", "1c", 0.5, 0.5, 0]], "relaxed_in": "r²SCAN", "starting_structure": "a calculated one from the Materials Project"}, "ground_state": {"method": "r²SCAN", "program": "dft", "energy_above_hull_meV_per_atom": 54, "magnetic_order": "none"}, "notes_on_the_results": {"notes": ["The conductivity isn't settled, since at 600 K the calculated widths of its phonons are on average 19.1% of their frequencies, counting none as over 100%, and we trust this perturbation theory only up to 8%. Without four-phonon scattering, whose calculated rates are unsure once they are so high, the mean width would be 5.9%. The fitted force constants give no imaginary phonon.", "The solution itself came to 3.19 W/(m K), as a mean over directions. That and the figures below may be far off, and count as no values. In our tests, crystals that were too anharmonic mostly came out at 0.4 to 0.9 times their measured conductivities, but CuI at 4 times. The force constants were fitted to the forces in 96 randomly displaced supercells, with Born charges found by perturbation theory with r²SCAN.", "By direction, the solution came to 3.29 W/(m K) in the plane of a and b, and 2.99 along c.", "The heat capacity is 2.57 MJ/(m³ K). In displacements as large as classical thermal motion's, the cubic forces are 20% of the harmonic ones. The strongest bonds set that figure, which says little of a loosely held atom. Over all the modes, most of which carry little heat, the phonons' widths are on average 19.1% of their frequencies, and would be 5.9% without four-phonon scattering. Four-phonon collisions make 22% of the scattering of those that carry the heat.", "Half of the heat is carried by phonons below 73 cm⁻¹, and nine tenths below 242, in a spectrum that reaches 527. Half is carried by free paths of over 16 nm, in modes that hold 0.60% of the heat capacity. Half is carried by phonons that are faster than 3.7 km/s, and half by those that live longer than 3.3 ps. These medians follow whichever modes still carry the heat, so more scattering can raise them.", "By frequency, in steps of 50 cm⁻¹ from zero, the shares of the heat are 37, 29, 18, 3, 5 and 4%, with 5% above 300. By branch, counted from the lowest at each wavevector, the first 6 carry 40, 26, 18, 1, 1 and 0%, and the other 6 together 14%.", "These are the 8 modes with the largest shares of the heat on this mesh of 3,757 wavevectors, each with its number of equivalent wavevectors, its frequency, speed and lifetime, and their joint share: branch 1 at q = (1/17, 0, 0), ×4, 22 cm⁻¹, 3.9 km/s, 120 ps, 8.7%; branch 1 at q = (1/17, 1/17, 1/13), ×8, 36 cm⁻¹, 3.7 km/s, 38 ps, 3.8%; branch 1 at q = (1/17, 1/17, 0), ×4, 30 cm⁻¹, 3.7 km/s, 64 ps, 3.5%; branch 1 at q = (0, 0, 1/13), ×2, 20 cm⁻¹, 3.8 km/s, 100 ps, 3.3%; branch 2 at q = (0, 0, 1/13), ×2, 20 cm⁻¹, 3.8 km/s, 100 ps, 3.3%; branch 2 at q = (1/17, 1/17, 0), ×4, 31 cm⁻¹, 3.8 km/s, 49 ps, 2.9%; branch 3 at q = (1/17, 0, 1/13), ×8, 50 cm⁻¹, 6.5 km/s, 7.4 ps, 2.5%; branch 3 at q = (1/17, 0, 0), ×4, 37 cm⁻¹, 6.6 km/s, 9.0 ps, 1.9%. The modes nearest Γ also stand for the longer waves that the mesh misses, so their shares, and those of the lowest frequencies, depend on the mesh. The four-phonon rates are sampled at random, so the lifetime and share of a mode that is scattered mostly that way can be far off.", "It would be 44% higher without four-phonon scattering, the same with one isotope of each element, and the same by relaxation times. Tunnelling between modes gives 13% of it, or 0.42 W/(m K), which is left out of the shares of the heat above. Our own correction for the longest sound waves, which phono3py's mesh samples poorly, gives 11% of the conductivity. In grains of 100 nm, whose walls scatter every phonon, it is 2.36 W/(m K), or 74% as much. That includes 0.42 W/(m K) of tunnelling, which was calculated again with the walls' scattering added to the modes' widths. Of the heat in those grains, tunnelling aside, half is carried below 96 cm⁻¹ and nine tenths below 265, and the lowest three branches carry 77%. With tunnelling, the conductivity within such a grain is 2.45 W/(m K) along a, 2.45 along b and 2.17 along c. Tunnelling isn't calculated again for the mean values without four-phonon scattering and with one isotope of each element, but is held at 0.42 W/(m K).", "By the fitted force constants, the lowest optical mode at Γ is 147 cm⁻¹, moving the atoms mostly along c, with 68% of its kinetic energy on O (67% on O2) and 32% on Ca; and the lowest mode of the waves that double the cell, at Z, is 96 cm⁻¹, moving the atoms mostly perpendicular to c, with 90% of its kinetic energy on Sr. A mode can be low because its atoms are heavy, so these shares needn't show which atom is held most loosely.", "At 600 K its phonons are strongly damped. Heat then also shifts their frequencies, which is left out, and can change the value by a third or more.", "A separate calculation of its harmonic spectrum, by frozen waves, found no imaginary mode at its own wavevectors.", "The remaining notes are on the crystal's structure and ground state.", "Another structure of this formula, one from Alexandria in space group R-3m, lies 26 meV per atom below the crystal."]}, "run_times": {"this_property": ["Drawing of randomly displaced supercells: 2 s on 4 vCPUs (AMD EPYC).", "r²SCAN single point, 99 runs: from 3 s (20 atoms, 2×2×2 k-mesh) to 42 s (32 atoms, 2×2×2 k-mesh) on 4 vCPUs, summing to 15 min.", "r²SCAN single point (32 atoms, 18 k-points): 6 s on 16 vCPUs (AMD EPYC).", "r²SCAN DFPT permittivity and Born charges with their ground state (4 atoms, 150 k-points, further k-points of its own for the field's response): 7 s on 4 vCPUs (Intel Xeon 6975P-C).", "phono3py and FourPhonon, phonon Boltzmann transport with three-phonon scattering and randomly sampled four-phonon processes, after a fit of force constants to given forces (4 atoms, 3,757 three-phonon q-points): 1.9 min on 16 vCPUs (Intel Xeon).", "Together these used 92 vCPU-minutes."]}}